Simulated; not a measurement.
{"formula": "Mg2Pt5Si3", "space_group": "Cmc2_1", "property": "orbital make-up of the electronic states", "method": {"name": "r²SCAN, with Löwdin's projections of the states", "program": "our DFT code", "known_error": "In our tests on 61 crystals, our DFT code and VASP agreed within 0.05 eV on a centre and 1 point on a share nine times in ten, but another choice of orbitals often changes a share by 10 to 60% of itself, and typically moves a centre by 0.1 eV, or by 0.3 for an early metal's d and 0.7 for a metal's p."}, "notes": ["Our DFT code projects the states on free atoms' orbitals, made orthogonal by Löwdin's method, and our own script averages over energy, so counts and shares are approximate.", "A shell's centre is the mean energy of the middle 80% of its filled states, over all its element's atoms, and its marks are the means around their 10% and 90% points. Its count includes its share of the bonds, so a formally empty shell has one too.", "Energies are from the Fermi level, and states are counted down to −12 eV, or −17 for Si 3p. A shell may have gaps between its marks, so its centre is a mean and needn't be a level. Weight in a distant band can pull a mark far out, and the centre too.", "Densities of states are of both spins, and are converged to about 5%, except beside narrow peaks and in dips. Those at the Fermi level are averaged over about 0.1 eV, so beside a steep edge they take in its tail.", "The rest of the states lies in shells that aren't named, such as most elements' outer s, or in no orbital, as between the atoms. Most metals' empty p shells aren't projected on, so their neighbours' counts and shares take in part of that weight.", "These states are calculated without spin–orbit coupling, which would split Pt 5d."], "values": {"filled_shells": {"Pt 5d": {"electrons_per_atom": 9.1, "centre_eV": -4.23, "lower_mark_eV": -6.5, "upper_mark_eV": -2.0}, "Si 3p": {"electrons_per_atom": 3.0, "centre_eV": -4.96, "lower_mark_eV": -7.7, "upper_mark_eV": -1.0}}, "states_at_the_fermi_level_per_eV_per_atom": 0.26, "mean_states_per_eV_per_atom_in_ranges_from_the_fermi_level": {"−1.5 to 0 eV": 0.32, "−0.3 to 0 eV": 0.25, "0 to 0.3 eV": 0.26, "0 to 1.5 eV": 0.27}, "shares_at_the_fermi_level_percent": {"Pt 5d": 36, "Si 3p": 36, "the rest": 29}, "states_at_the_fermi_level_per_eV_per_atom_of_its_element": {"Pt 5d": 0.18, "Si 3p": 0.31}}, "structure": {"cell": {"a": 3.937, "b": 23.729, "c": 6.527}, "sites": [["Mg", "4a", 0, 0.0211, 0], ["Mg", "4a", 0, 0.3193, 0.1078], ["Pt", "4a", 0, 0.1, 0.6097], ["Pt", "4a", 0, 0.2028, 0.8944], ["Pt", "4a", 0, 0.2115, 0.3367], ["Pt", "4a", 0, 0.3817, 0.4864], ["Pt", "4a", 0, 0.4525, 0.8319], ["Si", "4a", 0, 0.1146, 0.2351], ["Si", "4a", 0, 0.2765, 0.6233], ["Si", "4a", 0, 0.4534, 0.2046]], "relaxed_in": "r²SCAN", "starting_structure": "a calculated one from the Alexandria database"}, "ground_state": {"method": "r²SCAN", "program": "our DFT code", "energy_above_hull_meV_per_atom": 56, "magnetic_order": "none"}, "notes_on_the_results": {"notes": ["Within 1.5 eV of the Fermi level the density of states, per eV and atom and averaged over about 0.1 eV, is highest (0.44) at the lower end of that range. Within 1.5 eV of the Fermi level it is lowest (0.19) at +0.55 eV."]}, "run_times": {"this_property": ["Our DFT code, r²SCAN single point with density of states (20 atoms, 486 k-points, 2,890-point k-mesh for the density of states): 3.2 min on 16 vCPUs (AMD EPYC)."]}}